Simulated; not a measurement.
{"step": "cyclo[CCH2CH2CHCHCHCH2CH]* → cyclo[CCH2CH2CCHCH2CHCH]* + H*", "face": "Ir(100)", "about": "Part of a network of reactions for the thermal atomic layer deposition of Ir on itself. The slab was cut from the crystal at rev-vdW-DF2's lattice (a = 3.859 Å), and is 7.7 Å thick, with its lowest 60% of atoms held. In rev-vdW-DF2 its surface energy is 22% above that of the lowest face that was tried, (111). In rev-vdW-DF2's tests of this slab with Cl, CO and an adatom, a finer k-mesh than the energies' moved an energy of adsorption by up to 0.009 eV (0.5%), a wider cell (where the site was the same) by 0.02 eV (0.9%), and more held layers by 0.06 eV (3.3%), where the percentages are of those energies' mean size. This face is as it was cut. A real clean Ir(100) takes on a denser, nearly hexagonal top layer, which many adsorbates undo, and which wasn't calculated.", "method": "Plane-wave PAW DFT in our DFT code. rev-vdW-DF2 made the structures and vibrations, from starts that learned potentials proposed, and r²SCAN+rVV10, optB88-vdW and RPBE are single points on those structures. optB88-vdW is close kin to rev-vdW-DF2, so their agreement shows little, and RPBE has no dispersion, so it binds large fragments too weakly. A star marks what is adsorbed. Each fragment is alone in its cell on a clean face, where a film that grows is crowded and rough. Energies are electronic, with no zero-point energy unless they say so. The slab is Ir80, with its lowest 48 atoms held, in a cell of 1.19 nm² by 25 Å, with a dipole correction. Its k-mesh is 2×2 shifted for structures and 3×3 shifted for energies, which are extrapolated from a Gaussian smearing of 0.2 eV. Each energy had a search for lower electronic states. rev-vdW-DF2's also tested for a magnet, and the other methods have spin only where it found one. Wavenumbers are with the slab held still, so by the reduced mass the stretch of a bond to one of its atoms is too low, by up to about half where that atom is much the lighter. Reactants and products are each at their lowest found, and apart, from runs that aren't among those timed here. Atoms count as bonded within 1.22 times the sum of their covalent radii plus 0.1 Å, and hollows of different stacking aren't told apart.", "search": "The learned potential PET-MAD began 18 scans and 40 guesses with the bonds half made, and refined the lowest, which it also tried at 24 other places. Another learned potential climbed from 32 copies of the lowest tops. DFT tried 2 of the lowest paths, and a lower one may exist. Moves between sites and conformers are taken to be faster than the step. One calculator jumped between all these structures, which is the likely cause of any warning on its trajectory's energy.", "known_errors": ["Against 15 barriers of small molecules on Ru, Rh, Ir and NiAl, derived from measurements (three are those of functionals that match molecular beams, one of them RPBE), the mean absolute error was 0.41 eV (46% of the mean size) in rev-vdW-DF2, 0.50 (55%) in r²SCAN+rVV10, 0.35 (39%) in optB88-vdW and 0.16 (18%) in RPBE. On average rev-vdW-DF2 put the 7 from the gas 0.56 eV (77%) too low, the 5 splittings on the surface 0.29 eV (31%) too low and the 3 recombinations 0.28 eV (22%) too high. In rev-vdW-DF2, 29 differences between them of over 0.2 eV (0.87 on average) were 58% off, and 86% had the right sign. So rev-vdW-DF2 missed our pass mark (0.2 eV and 25%, with differences under 50% off and 85% right in sign). RPBE met it. Trends between faces are barely tested. No measured case had a halogen, a precursor or a large ligand, or was on Mo or a silicide.", "A random 162 steps were searched again on PET-MAD alone, about three times as hard and from another seed. In rev-vdW-DF2 its top was over 0.1 eV lower (about 14% of a typical barrier) in 24, and that much higher in 11. Only 10 of the lower ones were converged saddles that lead to the products, and those were at most 0.5 eV lower.", "As a test of the program alone, VASP made r²SCAN+rVV10 single points on the same structures for 1099 steps of smaller fragments without spin. Its barriers differed from our DFT code's by a mean 0.004 eV (0.6% of their mean size), and by at most 0.03."], "outcome": "The top is a saddle that was converged on DFT's forces, with a negative curvature along its mode. DFT relaxations from its two sides gave the structures before and after it. Those could stop at 0.05 eV/Å, so either may be a shelf and no true minimum.", "top_above_the_reactants_eV": {"rev-vdW-DF2": 0.35, "r²SCAN+rVV10": 0.36, "optB88-vdW": 0.5, "RPBE": 0.59, "range": "0.24 eV, 53% of their mean size (0.15 eV without RPBE)"}, "reaction_energy_eV": {"rev-vdW-DF2": -0.36, "r²SCAN+rVV10": -0.55, "optB88-vdW": -0.13, "RPBE": -0.08, "range": "0.47 eV, 168% of their mean size (0.42 eV without RPBE)", "signs": "agree"}, "rates": {"about": "By transition-state theory, at kT/h over the highest in free energy of the top and the two sides, with no tunnelling, diffusion or count of equivalent paths. Where two fragments meet, a constant is per site, and is to be multiplied by both coverages. The adsorbate's atoms vibrate harmonically on a rigid slab, with imaginary modes and those under 50 cm⁻¹ raised to that, which understates the entropy of what is loosely bound.", "°C": [200, 300, 400], "forward": {"rev-vdW-DF2_zero_point_change_to_the_top_eV": -0.19, "rev-vdW-DF2_prefactor_over_the_top_at_300_°C_per_s": "2.5e+12", "log10_rate_constant_per_s": {"rev-vdW-DF2": [10.7, 11.0, 11.3], "r²SCAN+rVV10": [10.6, 10.9, 11.2], "optB88-vdW": [9.0, 9.6, 10.1], "RPBE": [8.1, 8.9, 9.5], "range": [2.6, 2.1, 1.8], "range_without_RPBE": [1.7, 1.4, 1.2]}}, "backward": {"rev-vdW-DF2_zero_point_change_to_the_top_eV": 0.04, "rev-vdW-DF2_prefactor_over_the_top_at_300_°C_per_s": "8.8e+12", "log10_rate_constant_per_s": {"rev-vdW-DF2": [5.0, 6.4, 7.4], "r²SCAN+rVV10": [2.8, 4.6, 5.9], "optB88-vdW": [5.8, 7.1, 8.0], "RPBE": [5.4, 6.7, 7.7], "range": [3.0, 2.5, 2.1], "range_without_RPBE": [3.0, 2.5, 2.1]}}}, "in_rev-vdW-DF2": {"apart": {"cyclo[CCH2CH2CHCHCHCH2CH]*": "C to 1 Ir (×5)", "cyclo[CCH2CH2CCHCH2CHCH]*": "C to 2 Ir (×3); C to 1 Ir (×2); H to 1 Ir", "H*": "H to 2 Ir"}, "along_the_path": {"before": {"eV_against_the_top_on_the_structures_mesh": -0.33, "parting_C11–H12_Å": 1.14, "bonded": "C to 2 Ir; C to 1 Ir (×4)"}, "top": {"eV_against_the_top_on_the_structures_mesh": 0.0, "parting_C11–H12_Å": 1.53, "bonded": "C to 2 Ir (×2); C to 1 Ir (×3); H to 1 Ir"}, "after": {"eV_against_the_top_on_the_structures_mesh": -0.63, "parting_C11–H12_Å": 2.91, "bonded": "C to 2 Ir (×2); C to 1 Ir (×3); H to 2 Ir"}}, "at_the_top": {"bonds_to_the_slab_Å": {"C1–Ir(s)": [2.08, 2.12], "C2–Ir(s)": [2.19], "C7–Ir(s)": [2.1], "C9–Ir(s)": [2.26], "C11–Ir(s)": [2.08, 2.24], "H12–Ir(s)": [1.66]}, "own_bonds_Å": {"C1–C2": 1.5, "C2–C4": 1.53, "C4–C7": 1.53, "C7–C9": 1.5, "C9–C11": 1.51, "C11–C13": 1.55, "C1–C16": 1.53, "C13–C16": 1.58}, "bader_charge_e": -0.43, "bader_charges_e": {"C1": -0.23, "C2": -0.09, "C4": 0.05, "C7": -0.1, "C9": -0.1, "C11": -0.19, "C13": 0.04, "C16": 0.03}, "work_function_eV": {"clean": 5.81, "with_it": 4.73}, "d_band_centre_of_the_bonded_atoms_when_clean_eV": -2.02, "largest_move_of_a_slab_atom_Å": 0.15, "wavenumbers_cm-1": "726i 143 155 177 213 265 283 347 363 405 419 481 517 541 602 628 648 669 738 783 811 849 867 913 932 952 977 990 1007 1039 1080 1095 1166 1176 1195 1202 1227 1234 1272 1303 1323 1398 1407 1422 1936 2844 2884 2889 2907 2923 2961 2968 2975 2990", "structure_Å": "C1 0.00 0.00 1.64; C2 1.39 0.47 1.96; H3 1.31 1.39 2.58; C4 2.24 -0.55 2.73; H5 1.77 -0.74 3.72; H6 3.22 -0.09 2.93; C7 2.51 -1.87 2.01; H8 3.49 -2.27 2.31; C9 1.56 -3.02 1.90; H10 1.73 -3.83 2.64; C11 0.09 -2.70 1.70; H12 -0.55 -4.09 1.79; C13 -0.68 -2.11 2.91; H14 -1.68 -2.56 2.96; H15 -0.15 -2.38 3.85; C16 -0.83 -0.54 2.80; H17 -1.90 -0.31 2.62; H18 -0.54 -0.06 3.75; Ir(s) -0.36 -1.43 0.11; Ir(s) -0.48 1.25 0.05; Ir(s) 2.26 1.24 0.10; Ir(s) 2.39 -1.46 -0.04; Ir(s) 2.27 -4.14 0.07; Ir(s) -0.49 -4.20 0.13"}}, "run_times": ["a search for a fragment's poses with the learned potential PET-MAD (98 atoms): 770 s on 16 vCPUs (AMD EPYC).", "a search for a step's saddles with the learned potential PET-MAD (98 atoms): 1,130 s on 16 vCPUs (Intel Xeon).", "rev-vdW-DF2 search for a saddle and its ends in our DFT code, with the learned potential PET-MAD choosing the steps (98 atoms): 742 s on 16 vCPUs (AMD EPYC).", "rev-vdW-DF2 relaxation of a slab in our DFT code (80 atoms): 58 s on 16 vCPUs (Intel Xeon).", "rev-vdW-DF2 single point on a slab in our DFT code, with a search for lower electronic states, 3 runs (80 to 98 atoms): 29 to 641 s each on 16 vCPUs (AMD EPYC).", "r²SCAN+rVV10 single point on a slab in our DFT code, with a search for lower electronic states, 2 runs (80 to 98 atoms): 193 to 263 s each on 16 vCPUs (AMD EPYC).", "optB88-vdW single point on a slab in our DFT code, with a search for lower electronic states, 2 runs (80 to 98 atoms): 49 to 258 s each on 16 vCPUs (AMD EPYC, Intel Xeon).", "RPBE single point on a slab in our DFT code, with a search for lower electronic states, 2 runs (80 to 98 atoms): 56 to 84 s each on 16 vCPUs (AMD EPYC).", "searches for saddles and their ends with a learned potential, and not DFT (98 atoms): 12 s on one shared H100.", "rev-vdW-DF2 force constants of an adsorbate by finite differences in our DFT code, 3 runs (98 atoms): 818 to 1,557 s each on 16 vCPUs (AMD EPYC, Intel Xeon)."]}